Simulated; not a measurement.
{"formula": "Pd3Te2Se2", "space_group": "C2/m", "property": "band gap", "method": {"name": "HSE06, without phonons or spin–orbit coupling, but for the values that name the coupling", "program": "dft", "known_error": "In our tests HSE06 closed several narrow gaps, of up to 0.3 eV, and an optical one of 0.75 eV. A zero can also be false where the real crystal has a lower symmetry."}, "notes": ["The calculation keeps the crystal's symmetry, so it could miss a gap that needs orbitals or charges to order, or atoms to pair."], "structure": {"cell": {"a": 12.997, "b": 3.9, "c": 6.743, "beta": 108.17}, "sites": [["Pd", "2a", 0, 0, 0], ["Pd", "4i", 0.2381, 0, 0.7427], ["Te", "4i", 0.3723, 0, 0.1331], ["Se", "4i", 0.1514, 0, 0.3361]], "relaxed_in": "r²SCAN", "starting_structure": "a calculated one from the Alexandria database"}, "values": {"band_gap_eV": 0.0, "band_gap_with_spin_orbit_eV": 0.0}, "ground_state": {"method": "r²SCAN", "program": "dft", "energy_above_hull_meV_per_atom": 84, "band_gap_eV": 0.0, "band_gap_with_spin_orbit_eV": 0.0, "magnetic_order": "none"}, "notes_on_the_results": {"notes": ["When HSE06 is made self-consistent with spin–orbit coupling, there is still no gap."]}, "run_times": {"this_property": ["HSE06 single point with band energies (7 atoms, 108 k-points, bands at 14 k-points): 20 s on 16 vCPUs (AMD EPYC).", "HSE06 single point (7 atoms, 108 k-points): 23 s on 16 vCPUs (Intel Xeon).", "r²SCAN+SOC single point with band energies (7 atoms, 200 k-points, with a search for the band edges over many further k-points): 51 s on 16 vCPUs (Intel Xeon).", "HSE06+SOC single point with band energies (7 atoms, 108 k-points, bands at 5 k-points): 5.6 min on 32 vCPUs (Intel Xeon).", "Together these used 3.4 vCPU-hours."]}}